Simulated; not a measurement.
{"material": "amorphous SiO₂/largely crystalline HfO₂ with an oxide layer of 75% W and 25% Sr", "family": "dipole layers between amorphous silica and largely crystalline hafnia", "design": {"dopant": "W", "codopant": "Sr", "share": 25}, "added_cations_1e14_per_cm2": {"Sr": 1.81, "W": 5.44}, "method": "Learned potentials made this structure. NEP89 quenched the two films, and PET-MAD relaxed them, and then, with every mass set to 25 u, melted the middle of the stack at 5000 K, held it at 3200 K for 4.5 ps, cooled it to 1400 K in 9 ps and then to 100 K, and relaxed it. r²SCAN at 500 eV (PAW, Γ point, dipole correction) then relaxed it for up to 12 steps, towards 0.12 eV/Å. Atoms tagged 0 stayed where the potentials put them, and those tagged 2 moved as one body. The undoped stacks' and crystalline oxides' values were calculated beforehand in the DFT code, with the same PAW files. A threshold shift is the vacuum step of a blank, which is the same stack with a layer of HfO₂, less this stack's.", "check_against_measurements": "This method missed its check: for six elements, differences between mean shifts were 0.32 V off, where 0.25 was allowed and predicting no change gives 0.44. That supports a large change's direction, and not its size. The other quantities are unchecked. Measured with Sr alone, in other stacks: the most negative of five caps of unknown dose (Kirsch et al., Applied Physics Letters, 2008), whose shifts were 0.25 to 0.6 V in size (Sivasubramani et al., VLSI Symposium 2007). No measured shift was compared for W.", "limits": "There is no silicon channel, gate metal or fixed charge, and the layer was put at the interface by hand. The potentials have no explicit long-range electrostatics. PET-MAD's energies favour large dipoles more than r²SCAN's do, so it probably exaggerates differences between layers. The slab's free faces can set its gap. The melt's height is fixed by an assumed volume for each oxide, which the added thickness mostly repeats.", "note": "This is one small glass. Its step scatters from glass to glass by 0.6 to 1.2 V, depending on the layer, so only the mean of many is a prediction. A state's shares are as the DFT code divides it among the atoms, and another division would give other shares.", "zero_of_the_shifts": "The blank only adds HfO₂ to HfO₂, which should shift nothing, yet its vacuum step lies 0.26 ± 0.05 V from that of the stack with no layer, for an unknown cause. So the zero of these shifts is unsure by about that much, and those from the blank were mostly more negative than the measured ones.", "threshold_shift_of_all_cells_V": {"mean": -0.501, "standard_error": 0.077, "cells": 128, "mean_from_the_stack_with_no_layer": -0.236}, "r2SCAN": {"vacuum_step_hafnia_less_silica_eV": -0.301, "slab_gap_eV": 2.628, "highest_filled_state_shares": {"O": 0.95, "Si": 0.0, "Hf": 0.05, "W": 0.0, "Sr": 0.0}, "lowest_empty_state_shares": {"O": 0.39, "Si": 0.01, "Hf": 0.01, "W": 0.59, "Sr": 0.0}, "threshold_shift_V": -1.553, "largest_force_left_eV_per_angstrom": 0.883, "dopants": {"Sr": {"effective_coordination_number": 4.17, "oxygen_bond_angstrom": 2.438, "share_of_its_oxygens_on_Si": 0.5, "share_of_its_oxygens_on_Hf": 0.4}, "W": {"effective_coordination_number": 4.35, "oxygen_bond_angstrom": 1.825, "share_of_its_oxygens_on_Si": 0.24, "share_of_its_oxygens_on_Hf": 0.28}}, "Si_O_Si_bridges": 44, "oxygens_on_one_Si": 8, "O_O_bonds": 0}, "structure_from_the_learned_potentials": {"cell_angstrom": [10.5, 10.5, 30.0], "elements": "O O O O O O O O O O Si O O Si O Si O Si Si Si O O Si O Si Si O O O O O O O O O Si Si Si Si O O O O Si Si Si Si O O O O O O Si O Si Si Si O Si Si O O O Si O O O O O O O Hf O O Hf O O O Hf Hf O Hf O Hf Hf Hf Hf O Hf O O Hf O O O Hf Hf Hf O O O O O O O O O O O O Hf Hf O Hf Hf O O O Hf O O Hf O O O O O Hf O O O O O O Hf O O Hf O O O O Hf O O O O O O O O O W W W W O W O O O O Sr O O O O O W Sr O", "tags": "0000001010011001100101110011100000010111111100110101001010111010101111111112112222111122112121221122222111122212112212111111212121221221221122221111111111111111111111111111", "positions_angstrom": [[5.554, 1.892, 6.071], [6.562, 4.452, 5.563], [10.26, 9.547, 7.508], [0.335, 1.472, 8.627], [4.855, 10.169, 7.435], [3.696, 0.195, 5.095], [9.877, 8.162, 15.157], [0.95, 10.071, 5.182], [1.304, 8.379, 11.901], [6.982, 8.707, 7.536], [5.445, 3.518, 6.365], [7.413, 7.986, 14.334], [4.971, 1.025, 11.11], [2.313, 3.588, 5.999], [0.058, 5.784, 7.774], [3.492, 7.424, 9.454], [0.095, 3.638, 12.448], [0.138, 5.9, 6.159], [1.889, 1.726, 8.231], [6.062, 8.041, 13.451], [4.656, 7.613, 8.34], [2.147, 6.832, 8.83], [10.348, 7.714, 11.538], [7.867, 3.727, 9.519], [2.177, 0.62, 5.555], [10.296, 10.442, 8.837], [2.293, 5.076, 12.537], [3.269, 8.887, 10.117], [4.934, 4.52, 12.006], [8.821, 9.131, 5.478], [3.919, 3.954, 5.907], [5.776, 3.847, 7.955], [0.394, 7.495, 5.81], [2.238, 0.575, 7.163], [6.264, 9.827, 5.295], [5.933, 10.198, 11.218], [7.304, 8.705, 5.923], [3.373, 1.39, 10.959], [0.686, 6.19, 9.189], [10.115, 3.667, 15.116], [8.983, 10.496, 9.76], [6.264, 5.652, 9.987], [4.893, 8.078, 14.588], [0.762, 4.982, 11.925], [7.601, 5.665, 6.005], [6.919, 4.729, 8.759], [8.934, 10.417, 11.4], [5.653, 9.278, 12.494], [7.612, 5.646, 7.627], [10.372, 6.309, 12.362], [9.173, 5.46, 5.558], [9.759, 0.995, 12.253], [2.057, 3.175, 7.546], [10.387, 9.056, 5.966], [0.915, 9.81, 9.808], [5.102, 0.3, 5.951], [3.49, 4.013, 12.609], [5.566, 8.991, 8.301], [0.89, 5.007, 10.288], [1.989, 9.453, 10.919], [5.338, 5.928, 11.257], [7.103, 7.134, 5.468], [3.96, 6.533, 10.713], [1.957, 2.213, 5.132], [8.298, 8.36, 15.678], [1.336, 4.87, 5.649], [5.942, 9.416, 9.822], [9.21, 8.85, 11.834], [2.52, 0.248, 11.704], [10.264, 7.304, 9.958], [2.954, 1.551, 9.429], [7.364, 0.369, 11.588], [4.725, 2.882, 19.683], [8.612, 2.232, 17.406], [8.284, 9.612, 20.815], [1.201, 7.166, 23.373], [2.052, 6.449, 15.121], [6.314, 4.164, 19.088], [8.2, 5.801, 24.849], [9.951, 4.501, 24.478], [4.703, 1.917, 23.376], [4.703, 5.798, 24.845], [9.807, 5.626, 20.654], [8.131, 1.653, 21.228], [1.406, 2.845, 19.312], [8.049, 8.208, 19.254], [6.449, 9.75, 24.475], [6.453, 4.505, 24.476], [9.984, 1.965, 19.509], [6.46, 0.212, 20.751], [6.449, 8.278, 23.083], [3.818, 3.396, 14.08], [1.2, 1.916, 23.377], [1.028, 4.41, 20.572], [1.199, 8.606, 24.898], [8.199, 0.548, 24.852], [4.671, 8.187, 19.6], [9.886, 0.436, 20.805], [9.949, 9.752, 24.476], [2.952, 3.027, 23.092], [9.951, 3.028, 23.09], [8.198, 8.607, 24.895], [4.704, 3.358, 24.902], [3.022, 6.796, 19.39], [0.972, 9.67, 20.712], [4.751, 6.89, 21.238], [4.726, 4.326, 21.122], [4.697, 0.548, 24.848], [9.951, 8.277, 23.086], [2.951, 8.279, 23.086], [4.694, 1.621, 21.269], [8.2, 7.166, 23.371], [2.932, 5.4, 20.776], [10.381, 6.016, 16.524], [4.7, 7.166, 23.371], [2.952, 4.501, 24.478], [1.291, 1.644, 21.239], [1.201, 5.797, 24.846], [1.255, 7.826, 17.614], [6.437, 5.513, 20.777], [9.067, 9.972, 18.433], [7.992, 4.597, 16.407], [1.378, 8.028, 19.609], [2.952, 2.096, 16.478], [8.202, 3.358, 24.902], [2.984, 9.319, 19.281], [9.948, 5.749, 22.89], [4.807, 10.383, 16.725], [8.201, 1.915, 23.378], [4.698, 9.619, 21.08], [1.2, 3.355, 24.905], [2.943, 0.5, 22.891], [7.898, 7.605, 17.045], [2.951, 5.75, 22.891], [9.946, 0.499, 22.892], [2.924, 0.25, 20.77], [4.7, 8.606, 24.899], [6.448, 0.5, 22.891], [8.092, 2.933, 19.484], [8.106, 6.903, 21.14], [1.198, 0.547, 24.85], [6.452, 5.75, 22.888], [6.453, 3.028, 23.088], [2.949, 9.753, 24.476], [0.686, 3.453, 17.56], [1.216, 6.826, 21.258], [0.482, 0.541, 16.953], [3.765, 0.304, 14.447], [8.151, 2.95, 13.384], [6.327, 9.355, 19.185], [3.132, 4.078, 19.181], [8.174, 4.34, 20.992], [6.385, 6.846, 19.212], [9.269, 0.592, 16.96], [9.774, 2.391, 13.72], [0.996, 7.555, 15.895], [9.72, 4.391, 16.811], [9.249, 4.619, 18.766], [4.068, 9.049, 15.969], [8.114, 9.934, 15.975], [9.406, 1.218, 15.014], [9.931, 7.269, 19.398], [3.087, 2.77, 11.679], [6.942, 2.881, 11.381], [6.042, 6.767, 12.449], [2.232, 9.054, 15.666], [4.395, 7.84, 17.254], [6.42, 1.656, 19.316], [1.328, 1.826, 14.102], [2.956, 1.848, 14.793], [6.117, 5.806, 17.086], [3.056, 1.589, 19.284]]}, "structure_after_r2SCAN": {"cell_angstrom": [10.5, 10.5, 30.0], "elements": "O O O O O O O O O O Si O O Si O Si O Si Si Si O O Si O Si Si O O O O O O O O O Si Si Si Si O O O O Si Si Si Si O O O O O O Si O Si Si Si O Si Si O O O Si O O O O O O O Hf O O Hf O O O Hf Hf O Hf O Hf Hf Hf Hf O Hf O O Hf O O O Hf Hf Hf O O O O O O O O O O O O Hf Hf O Hf Hf O O O Hf O O Hf O O O O O Hf O O O O O O Hf O O Hf O O O O Hf O O O O O O O O O W W W W O W O O O O Sr O O O O O W Sr O", "tags": "0000001010011001100101110011100000010111111100110101001010111010101111111112112222111122112121221122222111122212112212111111212121221221221122221111111111111111111111111111", "positions_angstrom": [[5.554, 1.892, 6.071], [6.562, 4.452, 5.563], [10.26, 9.547, 7.508], [0.335, 1.472, 8.627], [4.855, 10.169, 7.435], [3.696, 0.195, 5.095], [9.305, 8.066, 14.962], [0.95, 10.071, 5.182], [1.234, 8.335, 11.894], [6.982, 8.707, 7.536], [5.445, 3.518, 6.365], [6.894, 8.216, 14.26], [4.971, 1.09, 11.019], [2.313, 3.588, 5.999], [0.058, 5.784, 7.774], [3.449, 7.368, 9.395], [-0.055, 3.529, 12.418], [0.138, 5.9, 6.159], [1.889, 1.726, 8.231], [5.586, 8.123, 13.364], [4.656, 7.613, 8.34], [2.1, 6.814, 8.758], [10.291, 7.635, 11.528], [7.889, 3.725, 9.482], [2.177, 0.62, 5.555], [10.296, 10.442, 8.837], [2.196, 4.988, 12.526], [3.242, 8.777, 10.151], [4.86, 4.459, 11.959], [8.821, 9.131, 5.478], [3.919, 3.954, 5.907], [5.776, 3.847, 7.955], [0.394, 7.495, 5.81], [2.238, 0.575, 7.163], [6.264, 9.827, 5.295], [5.872, 10.228, 11.182], [7.304, 8.705, 5.923], [3.344, 1.354, 10.964], [0.671, 6.148, 9.196], [9.677, 3.672, 14.925], [8.992, 10.472, 9.78], [6.261, 5.611, 10.018], [4.342, 8.093, 14.398], [0.654, 4.868, 11.92], [7.601, 5.665, 6.005], [6.919, 4.729, 8.759], [8.906, 10.322, 11.419], [5.299, 9.374, 12.4], [7.612, 5.646, 7.627], [10.293, 6.226, 12.338], [9.173, 5.46, 5.558], [9.789, 0.825, 12.296], [2.057, 3.175, 7.546], [10.387, 9.056, 5.966], [0.942, 9.792, 9.769], [5.102, 0.3, 5.951], [3.423, 3.968, 12.597], [5.566, 8.991, 8.301], [0.842, 4.949, 10.281], [1.959, 9.388, 10.916], [5.223, 5.871, 11.203], [7.103, 7.134, 5.468], [3.845, 6.336, 10.554], [1.957, 2.213, 5.132], [7.795, 8.393, 15.605], [1.336, 4.87, 5.649], [5.932, 9.424, 9.805], [9.129, 8.741, 11.803], [2.548, 0.165, 11.691], [10.252, 7.265, 9.944], [2.932, 1.57, 9.44], [7.33, 0.272, 11.613], [3.922, 2.517, 19.26], [7.898, 2.143, 17.07], [7.478, 9.259, 20.608], [0.4, 6.796, 23.059], [1.392, 6.187, 14.944], [5.543, 3.844, 18.722], [7.399, 5.43, 24.534], [9.15, 4.13, 24.163], [3.902, 1.546, 23.062], [3.902, 5.427, 24.531], [9.038, 5.289, 20.376], [7.375, 1.314, 20.891], [0.647, 2.445, 18.962], [7.293, 7.887, 19.057], [5.648, 9.379, 24.161], [5.652, 4.134, 24.162], [9.136, 1.588, 19.063], [5.671, -0.108, 20.457], [5.648, 7.907, 22.769], [3.833, 3.445, 14.091], [0.399, 1.545, 23.063], [0.184, 4.029, 20.241], [0.398, 8.236, 24.584], [7.398, 0.177, 24.538], [3.913, 7.844, 19.331], [9.092, 0.054, 20.469], [9.148, 9.381, 24.162], [2.151, 2.656, 22.777], [9.15, 2.657, 22.775], [7.397, 8.236, 24.581], [3.903, 2.987, 24.588], [2.244, 6.44, 19.122], [0.22, 9.302, 20.512], [3.993, 6.536, 20.934], [3.941, 3.967, 20.736], [3.896, 0.177, 24.534], [9.15, 7.906, 22.772], [2.15, 7.908, 22.772], [3.915, 1.285, 20.922], [7.399, 6.795, 23.056], [2.112, 5.008, 20.464], [9.666, 5.933, 16.369], [3.899, 6.795, 23.057], [2.151, 4.13, 24.164], [0.454, 1.294, 20.866], [0.4, 5.426, 24.532], [0.641, 7.669, 17.365], [5.631, 5.164, 20.461], [8.532, 9.74, 18.4], [7.347, 4.466, 15.942], [0.607, 7.692, 19.376], [3.171, 2.361, 16.625], [7.4, 2.988, 24.588], [2.224, 8.96, 19.025], [9.147, 5.378, 22.576], [4.031, 10.098, 16.821], [7.4, 1.544, 23.063], [3.928, 9.269, 20.801], [0.399, 2.984, 24.591], [2.142, 0.129, 22.577], [7.256, 7.531, 16.852], [2.15, 5.38, 22.577], [9.145, 0.128, 22.578], [2.149, -0.101, 20.472], [3.899, 8.235, 24.585], [5.647, 0.129, 22.577], [7.256, 2.636, 19.167], [7.318, 6.56, 20.832], [0.397, 0.176, 24.536], [5.651, 5.379, 22.574], [5.652, 2.658, 22.774], [2.148, 9.382, 24.162], [-0.063, 3.327, 17.318], [0.42, 6.429, 20.965], [0.144, 0.58, 17.342], [3.494, 0.375, 14.526], [7.97, 2.527, 13.372], [5.579, 9.025, 18.922], [2.287, 3.706, 18.895], [7.374, 3.998, 20.684], [5.633, 6.519, 18.905], [8.906, 0.604, 17.092], [9.639, 2.235, 13.758], [0.376, 7.359, 15.669], [8.999, 4.303, 16.604], [8.406, 4.418, 18.466], [3.407, 8.859, 15.861], [7.846, 9.957, 16.006], [9.439, 1.087, 15.12], [9.184, 6.957, 19.126], [3.0, 2.672, 11.768], [6.939, 2.87, 11.335], [5.733, 6.834, 12.39], [1.612, 8.887, 15.382], [3.7, 7.49, 16.967], [5.663, 1.324, 18.99], [1.268, 2.047, 14.377], [2.928, 1.997, 14.944], [5.426, 5.5, 16.774], [2.292, 1.203, 18.97]]}, "run_times": ["melt and quench of 2 cells with the learned potential PET-MAD, 64 runs (172 atoms): 2,326 to 5,954 s each on 4 vCPUs (AMD EPYC, Intel Xeon).", "r²SCAN relaxation, 128 runs (172 atoms): 147 to 1,812 s each on 16 vCPUs (AMD EPYC, Intel Xeon).", "HSE06 single point, 4 runs (172 atoms): 486 to 867 s each on 16 vCPUs (AMD EPYC, Intel Xeon)."]}